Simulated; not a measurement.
{"formula": "LiMnVF6", "space_group": "P4_2nm", "property": "band gap and magnetic moments under pressure", "method": {"name": "r²SCAN+U (U = 1.7 eV on Mn and 1 eV on V), from cells of slightly less and more volume with the shape and atoms relaxed, at 0 K", "program": "dft", "known_error": "In our tests of r²SCAN on nine mostly stiff crystals without moments, the gap's dE/d ln V was on average 1.0 eV from the measured one and its dE/dP 7 meV per GPa, though a soft crystal's error per GPa can be many times that, and those tests say nothing of a magnet's slopes."}, "notes": ["The remaining notes are on the crystal's structure and ground state.", "A real form can lie above another if it is made at high pressure or temperature. DFT can also misrank two forms, as r²SCAN puts rutile above anatase, and hcp Co above bcc.", "In our tests on five chlorides and bromides, the gap in r²SCAN with a U was up to 1.5 eV too narrow. We have tested no fluoride, whose gap may be several eV too narrow.", "r²SCAN+U can choose the wrong magnetic order, or give one to a crystal that really has none."], "caution": "Some of these results are doubtful; see the notes after them.", "values": {"gap_slope_with_pressure_meV_per_GPa": -5.7, "gap_slope_with_log_volume_eV": 0.43, "least_direct_gap_slope_with_log_volume_eV": 0.29, "log_moment_slope_with_log_volume": 0.04, "hydrostatic_bulk_modulus_GPa": 75.6}, "structure": {"cell": {"a": 4.722, "c": 9.406}, "sites": [["Li", "2a", 0, 0, 0], ["Mn", "2a", 0, 0, 0.3339], ["V", "2a", 0, 0, 0.6676], ["F", "4c", 0.1885, 0.1885, 0.8272], ["F", "4c", 0.1965, 0.1965, 0.5128], ["F", "4c", 0.2107, 0.2107, 0.1648]], "relaxed_in": "r²SCAN+U (U = 1.7 eV on Mn and 1 eV on V)", "starting_structure": "a measured one from the Crystallography Open Database"}, "ground_state": {"method": "r²SCAN+U", "program": "dft", "energy_above_hull_meV_per_atom": 8, "band_gap_eV": 1.87, "magnetic_order": "antiferromagnetic"}, "notes_on_the_results": {"notes": ["With 2% less and more volume (steps of 0.02 in ln V), and the shape and atoms relaxed, in the same magnetic order, the pressure changes by +1.59 and −1.44 GPa, which is a bulk modulus of 75.6 GPa. Each 1% of volume changes a by 0.36% and c by 0.27%.", "The r²SCAN+U gap changes by −9 meV when squeezed and by +8 meV when stretched, so dE/d ln V is 0.43 eV and dE/dP is −5.7 meV per GPa.", "The least direct gap changes by −6 meV when squeezed and by +6 meV when stretched, so its dE/d ln V is 0.29 eV and its dE/dP is −3.8 meV per GPa.", "The integral of the spin density's size, which is 0.77 μB per atom, changes by −0.08% when squeezed and by +0.07% when stretched, so d ln m/d ln V is 0.04.", "A slope of under 1 eV in the volume is within the method's error, so even its sign is unsure.", "The remaining notes are on the crystal's structure and ground state.", "The crystal lies 8 meV per atom above another structure of this formula, a measured one (COD 4030184) in space group P321."]}, "run_times": {"this_property": ["r²SCAN+U relaxation in a fixed cell, 5 runs (18 atoms, 192 k-points, spin-polarised): from 24 s (1 step) to 67 s (4 steps) on 16 vCPUs (AMD EPYC), summing to 4.2 min.", "r²SCAN+U single point with band energies, 3 runs (18 atoms, 192 k-points, bands at 43 k-points, spin-polarised): 20 to 25 s each on 16 vCPUs (AMD EPYC), summing to 66 s.", "Together these used 84 vCPU-minutes."]}}